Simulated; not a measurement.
{"formula": "Y2Ni3RhAs4", "space_group": "P-4m2", "property": "electric field gradients and quadrupole couplings", "method": {"name": "r²SCAN", "program": "our DFT code", "known_error": "In our tests on 74 crystals, 83 quadrupole couplings of various elements lay typically 10% from the measured ones, and within 25% four times in five, though small ones can be far off."}, "notes": ["The gradients are for atoms at rest. Vzz is the tensor's principal value of largest size. A coupling is the size of eQVzz/h, for the isotope's tabulated quadrupole moment Q (Stone, IAEA, INDC(NDS)-0833, 2021). A site's number counts its element's sites in the structure's order."], "caution": "Some of these results are doubtful; see the notes after them.", "values": {"sites": {"Y": {"Vzz_1e21_V_per_m2": 0.86, "asymmetry": 0.87}, "Ni1": {"Vzz_1e21_V_per_m2": 1.08, "asymmetry": 0.0, "isotope": "61Ni", "quadrupole_coupling_size_MHz": 4.25, "highest_NQR_line_MHz": 2.12}, "Ni2": {"Vzz_1e21_V_per_m2": -0.76, "asymmetry": 0.08, "isotope": "61Ni", "quadrupole_coupling_size_MHz": 2.99, "highest_NQR_line_MHz": 1.5}, "Rh": {"Vzz_1e21_V_per_m2": -1.73, "asymmetry": 0.0}, "As1": {"Vzz_1e21_V_per_m2": -9.83, "asymmetry": 0.0, "Vzz_axis": "along c", "isotope": "75As", "quadrupole_coupling_size_MHz": 73.9, "highest_NQR_line_MHz": 37.0}, "As2": {"Vzz_1e21_V_per_m2": -9.47, "asymmetry": 0.0, "Vzz_axis": "along c", "isotope": "75As", "quadrupole_coupling_size_MHz": 71.2, "highest_NQR_line_MHz": 35.6}, "As3": {"Vzz_1e21_V_per_m2": 2.26, "asymmetry": 0.37, "Vzz_axis": "at right angles to c", "isotope": "75As", "quadrupole_coupling_size_MHz": 17.0, "highest_NQR_line_MHz": 8.69}}}, "structure": {"cell": {"a": 4.168, "c": 9.4}, "sites": [["Y", "2g", 0, 0.5, 0.2536], ["Ni", "1a", 0, 0, 0], ["Ni", "2g", 0, 0.5, 0.6171], ["Rh", "1b", 0.5, 0.5, 0], ["As", "1c", 0.5, 0.5, 0.5], ["As", "1d", 0, 0, 0.5], ["As", "2g", 0, 0.5, 0.8623]], "relaxed_in": "r²SCAN", "starting_structure": "a calculated one from the Alexandria database"}, "ground_state": {"method": "r²SCAN", "program": "our DFT code", "energy_above_hull_meV_per_atom": 72, "magnetic_order": "none"}, "notes_on_the_results": {"notes": ["By Löwdin's projections, As1's p orbital along the axis of Vzz holds 1.36 electrons, and the two across it 1.17 each on average; As2's p orbital along the axis of Vzz holds 1.36 electrons, and the two across it 1.17 each on average; As3's p orbital along the axis of Vzz holds 1.29 electrons, and the two across it 1.26 each on average. These counts move charge from anions to cations, so they compare only between sites with like neighbours, and to about 0.03 electron. In our tests an imbalance of under 0.2 electron followed the gradient poorly.", "The gradient at Ni1 and Ni2 is less sure than the known error says. In our repeats of gradients over 0.3 × 10²¹ V/m² that passed our other checks, our DFT code's and VASP's sizes differed by over a quarter at 17 of 48 sites of Ni and 12 of 44 of Ir, against 4% of all others.", "At Y, Ni1, Ni2 and Rh, a coarser mesh of k-points may change the gradient by up to a quarter, or by 0.04 × 10²¹ V/m² where it is small.", "Where the asymmetry is near 1, Vzz's sign and axis say little."]}, "run_times": {"this_property": ["Our DFT code, r²SCAN single point with electric field gradients (10 atoms, 2,352 k-points): 39 s on 16 vCPUs (AMD EPYC).", "Our DFT code, r²SCAN single point with electric field gradients (10 atoms, 1,152 k-points): 64 s on 4 vCPUs (AMD EPYC).", "Our DFT code, r²SCAN single point (10 atoms, 576 k-points): 54 s on 4 vCPUs (AMD EPYC).", "Together these used 18 vCPU-minutes."]}}